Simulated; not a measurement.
{"formula": "CmI3", "space_group": "R-3", "property": "electric field gradients and quadrupole couplings", "method": {"name": "r²SCAN+rVV10", "program": "dft", "known_error": "In our tests on 74 crystals, none a known magnet or with a U, 83 quadrupole couplings lay typically 10% from the measured ones, but small ones can be far off, and in four salts with nearly degenerate d orbitals Fe's Mössbauer splittings were mostly 1.6 to 3 times too large."}, "notes": ["The gradients are for atoms at rest. Vzz is the tensor's principal value of largest size. A coupling is the size of eQVzz/h, for the isotope's tabulated quadrupole moment Q (Stone, IAEA, INDC(NDS)-0833, 2021).", "Spin–orbit coupling is left out, which can move the gradients at and beside Cm and I. In our tests it moved some heavy elements' by next to nothing, and Bi's in Bi₂Se₃ by over half.", "The gradients are those of the magnetic state, whose order, uneven filling of the orbitals or slight distortion can give a site a gradient or an asymmetry that the structure's symmetry forbids. Where it makes a site's atoms differ, the largest is given. An NQR line leaves out the hyperfine field of that order, which would split it.", "The remaining notes are on the crystal's structure and ground state.", "Nearly all the compounds of Cm from which the hull is built are copies of like elements' compounds, so a missing competing phase is likelier than usual.", "The gap of a halide in r²SCAN+rVV10 is typically 25 to 35% too narrow, by our tests.", "With spin–orbit coupling a gap in r²SCAN+rVV10 is usually too narrow, so it needn't be nearer the real one than the gap without.", "r²SCAN+rVV10 can choose the wrong magnetic order, or give one to a crystal that really has none."], "structure": {"cell": {"a": 7.626, "c": 20.905}, "sites": [["Cm", "6c", 0, 0, 0.1663], ["I", "18f", 0.001, 0.3415, 0.4148]], "relaxed_in": "r²SCAN+rVV10", "starting_structure": "a guess, made by putting other elements into another crystal's structure, with its cell estimated from like compounds, by learned potentials and a fit to DFT's volumes"}, "values": {"sites": {"Cm": {"Vzz_1e21_V_per_m2": null}, "I": {"Vzz_1e21_V_per_m2": -14.2, "asymmetry": 0.04, "Vzz_axis": "at 89° to its shortest bond (to Cm)", "isotope": "127I", "quadrupole_coupling_size_MHz": 237, "highest_NQR_line_MHz": 71.1}}}, "ground_state": {"method": "r²SCAN+rVV10", "program": "dft", "energy_above_hull_meV_per_atom": 11, "magnetic_order": "antiferromagnetic"}, "notes_on_the_results": {"notes": ["In 10²¹ V/m², Vzz comes out as −0.18 (asymmetry 0.00) at Cm. That isn't given as a value, since the f shell may be partly filled, and this calculation can't be relied on for which of its orbitals are filled.", "Among the atoms of I, Vzz lies along 3 different directions.", "By Löwdin's projections, I's p orbital along the axis of Vzz holds 1.83 electrons, and the two across it 1.71 each on average. These counts move charge from anions to cations, so they compare only between sites with like neighbours, and to about 0.03 electron. In our tests an imbalance of under 0.2 electron followed the gradient poorly.", "The remaining notes are on the crystal's structure and ground state.", "The crystal lies 11 meV per atom above another structure of this formula, one built by analogy with a form of CeI₃, in space group Cmcm."]}, "run_times": {"this_property": ["r²SCAN+rVV10 single point with electric field gradients (8 atoms, 5×5×5 k-mesh, spin-polarised): 72 s on 16 vCPUs (Intel Xeon).", "r²SCAN+rVV10 single point (8 atoms, 5×5×5 k-mesh, spin-polarised): 72 s on 16 vCPUs (Intel Xeon).", "Together these used 38 vCPU-minutes."]}}